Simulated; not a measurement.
{"formula": "ZnSb2O6", "space_group": "P4_2/mnm", "property": "point defect", "of": {"defect": "Si on Sb's site"}, "method": {"name": "r²SCAN supercell at one k-point, searched from several starting structures in PBEsol, relaxed in VASP, given its energies by single points in our DFT code, corrected for its size, and set against HSE06's band edges", "program": "VASP 6.6.1 for the supercells' structures, with our DFT code for their energies, our DFT code for the band edges and the permittivity, and pydefect 0.10.1 for the correction", "known_error": "Twenty-four acceptors' levels were 0.26 eV from measured ones on average, and mostly too deep; formation energies were 0.5 eV off for Schottky and Frenkel pairs, nearly all in halides, and a like calculation of neutral oxygen vacancies was 0.8 eV off. All those tests but the oxygen vacancies' had VASP's energies for the supercells, and not our DFT code's. The cells weren't relaxed again in our DFT code, which would usually change the energies only slightly."}, "notes": ["Charges from +1 to −1 were calculated, in a supercell of 90 atoms whose images lie 10.4 Å apart. There, at one mean-value k-point, away from Γ, VASP relaxed nine defect structures with PBEsol, and then, with r²SCAN, the best at each charge that the defect held. A relaxation stops, often at its first step in the second functional, once it is predicted to gain under 4 meV more in the first or 8 meV in the second, and that gain is counted. One that runs out of steps may have up to 50 meV left. The size correction (after Kumagai and Oba) uses a static permittivity of 10.0 to 12.6 by axis.", "O₂ is taken as no richer than at 1000 K and 1 bar, and all else is at 0 K.", "The remaining notes are on the crystal's structure and ground state.", "The gap of an oxide of Zn, Cd, In or tetravalent Sn in r²SCAN is often half the real one."], "caution": "Some of these results are doubtful; see the notes after them.", "values": {"host_band_gap_eV": 2.77, "stable_charges": null, "transition_levels": [{"charges": "0/-1", "above_valence_band_eV": 1.29, "below_conduction_band_eV": 1.48}], "formation_energy_with_fermi_level_at_valence_band_top_eV": {"+1": null, "0": 3.1, "-1": 4.38}, "formation_energy_with_fermi_level_in_mid_gap_eV": 3.0, "growth_for_these_energies": {"favours_the_defect": "most", "chemical_potentials_from_elements_at_0_K_eV": {"Si": -6.86, "Sb": -2.77}, "in_equilibrium_with": ["O₂ gas at 1000 K and 1 bar", "solid SiO₂ from the Materials Project", "solid Zn₂SiO₄ from the Materials Project"]}, "unpaired_electrons": {"0": 1, "-1": 0}}, "structure": {"cell": {"a": 4.682, "c": 9.294}, "sites": [["Zn", "2a", 0, 0, 0], ["Sb", "4e", 0, 0, 0.3322], ["O", "4f", 0.3111, 0.3111, 0], ["O", "8j", 0.3007, 0.3007, 0.3267]], "relaxed_in": "r²SCAN", "starting_structure": "a measured one from the Crystallography Open Database"}, "ground_state": {"method": "r²SCAN", "program": "our DFT code", "energy_above_hull_meV_per_atom": 0, "magnetic_order": "none"}, "notes_on_the_results": {"notes": ["Aligned by the mean electrostatic potential, HSE06's valence-band top lies 0.93 eV below r²SCAN's, and its conduction-band bottom 0.28 eV above r²SCAN's, whose gap is 1.56 eV with the supercell's settings. These values leave out spin–orbit coupling, which hardly changes the ground state's gap. Unless it is said below, a deep level stays put while those edges move, so its depth changes by that edge's shift.", "The formation energies and levels are from single points in our DFT code with r²SCAN, at the same k-point, on the structures that VASP relaxed: the perfect cell's and the defect's at charges of +1, 0 and −1, and also as the trapped hole distorts it. The elements' energies are our DFT code's too, as the chemical potentials are. The structures, the spins, the orbitals that decide which states count and the relaxation that follows a capture are VASP's. So are r²SCAN's own gap and band edges above.", "It isn't known whether the defect can turn positive.", "At a charge of −1, it has 6 O at 1.80 to 1.86 Å, where Sb had 6 O at 1.99 Å. At a charge of 0, with one unpaired electron and 76% of the atoms' spin on six O, it has 6 O at 1.80 to 1.85 Å, where Sb had 6 O at 1.99 Å.", "The following capture's numbers are only for information, and aren't settled, since its level may in truth be shallow. At a charge of 0 the defect can capture an electron from the conduction-band bottom, which frees 1.48 eV. The atoms then move, by 1.2 amu^½ Å in mass-weighted distance, and give 0.50 eV to phonons, so the emission peaks at 0.98 eV. Of that relaxation, 0.29 eV is the correction for the cell's size, mostly for the ions' polarisation beyond it. The motion and its forces are only those within the cell. By the forces that set off that motion, the phonons' mean energy is 74 meV, and so the Huang–Rhys factor is 6.7. That makes the band 0.45 eV wide at half its height in the cold, and 0.48 eV at 300 K. The two states' parabolas cross 0.48 eV up, which is the classical barrier to capture without light. Any error in HSE06's gap passes into these energies.", "At a charge of +1, where it isn't stable, the last carriers may be the band's own, which only so small a cell holds near the defect. The depth of the level (0/−1) is nearly all the valence-band top's move to HSE06's and the size correction, so it may in truth be shallow. Only the nearest neighbours are listed, so longer bonds may be left out. HSE06 often makes so wide a gap too narrow, by a few tenths of an eV or, in the widest, by over 2 eV, so levels may lie further from one edge or both than is given, and one just inside the true gap may be missed. The edges' error also passes into the formation energies of charged states, and of those with a shallow or localised carrier.", "With two or more holes, this defect may have a lower structure than the search found, since two O atoms can then bond, and not every pair was tried. So the values that this is likeliest to change aren't given, and the others are for the structures that were found."]}, "run_times": {"this_property": ["Our DFT code, r²SCAN single point (18 atoms, 75 k-points): 7 s on 4 vCPUs (Intel Xeon 6975P-C).", "Our DFT code, HSE06 single point with band energies (18 atoms, 75 k-points, bands at 2 k-points): 68 s on 16 vCPUs (AMD EPYC).", "Our DFT code, r²SCAN single point with band energies (18 atoms, 108 k-points, bands at 4 k-points): 11 s on 4 vCPUs (Intel Xeon Platinum 8488C).", "Our DFT code, r²SCAN DFPT Γ-point phonons, permittivity and Born charges with their ground state (18 atoms, 64 k-points, further k-points of its own for the field's response): 2.4 min on 4 vCPUs (AMD EPYC).", "pydefect, finite-size charge corrections, 20 runs: 2 to 5 s each on 4 vCPUs (AMD EPYC), summing to 57 s.", "Our DFT code, r²SCAN single point, 5 runs (90 atoms, 1 k-point): from 7 s to 2.0 min (spin-polarised) on 4 vCPUs (Intel Xeon), summing to 6.0 min.", "Our DFT code, r²SCAN single point with band energies (18 atoms, 108 k-points, bands at 15 k-points): 25 s on 4 vCPUs (Intel Xeon).", "Its runs, timed or not, include those on the perfect crystal, and any on an element, but not those behind its hull of competing phases."]}}